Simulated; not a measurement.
{"step": "Ru(CH3)Cp(CO)2* → Ru(cyclo[CCHCHCHCH])(CH3)(CO)2* + H*", "covered_by": "O*, 16 in the cell, or 10.1 a nm²", "abbreviations": {"Cp": "cyclopentadienyl, C5H5"}, "face": "Ru(0001)", "about": "Part of a network of reactions for the thermal atomic layer deposition of Ru on itself. The slab was cut from the crystal at rev-vdW-DF2's lattice (a = 2.711, c = 4.276 Å), and is 6.4 Å thick, with its lowest 50% of atoms held. In rev-vdW-DF2's tests of this slab with Cl, CO and an adatom, a finer k-mesh than the energies' moved an energy of adsorption by up to 0.01 eV (0.5%), a wider cell (where the site was the same) by 0.01 eV (0.6%), and more held layers by 0.07 eV (3.3%), where the percentages are of those energies' mean size.", "method": "Plane-wave PAW DFT in our DFT code. rev-vdW-DF2 made the structures and vibrations, from starts that learned potentials proposed, and r²SCAN+rVV10, optB88-vdW and RPBE are single points on those structures. optB88-vdW is close kin to rev-vdW-DF2, so their agreement shows little. RPBE has no dispersion, so it binds large fragments too weakly, to the slab and to each other. A star marks what is adsorbed. Energies are electronic, with no zero-point energy unless they say so. PET-MAD ran with D3 dispersion. The slab is Ru100, with its lowest 50 atoms held, in a cell of 1.59 nm² by 27.5 Å, with a dipole correction. Its k-mesh is 2×2 shifted for structures and 3×3 shifted for energies, which are extrapolated from a Gaussian smearing of 0.2 eV. Each energy had a search for lower electronic states. rev-vdW-DF2's also tested for a magnet, and the other methods have spin only where it found one. In a bond or a structure the slab's atoms are marked (s) and the layer's (l), and z is from the slab's highest atom under the layer alone. Atoms count as bonded within 1.22 times the sum of their covalent radii plus 0.1 Å, and hollows of different stacking aren't told apart. Wavenumbers are with the slab held still, so by the reduced mass the stretch of a bond to one of its atoms is too low, by up to about half where that atom is much the lighter. The layer is held still too, so the stretch of a heavy atom's bond to one of its light atoms can be several times too low. The layer's copies are spectators, and whatever the equation names is added to them. Every structure has that same count, which stay whole on the slab but are arranged anew, and its energy is taken against the layer alone, as its own search arranged it, which needn't be the lowest way. What is added can squeeze the spectators into the rest of a small cell, which can cost more than on a wide face at this coverage. Only a metal atom that is added, bare or in a complex, may bond to spectators, and not if one of its ligands is their like. Any other bond to one counts as another species, and so as another step. Whether such a layer would form, or last at a process's temperature, isn't tested here. Each reactant and product is at its lowest found, in a cell of its own with the whole layer. But Ru(CH3)Cp(CO)2* was sought by landing the free molecule, so a lower form may lie behind a barrier. A path may pass through such a form, and the values still count from the given one.", "the_layer_alone_in_rev-vdW-DF2": {"copies_by_their_bonds": {"O to 3 Ru": 16}}, "search": "The learned potential PET-MAD began 18 scans and 40 guesses with the bonds half made, tried tops in 80 further arrangements of the spectators, and refined the lowest. DFT tried 3 of its lowest paths, and a lower one may exist. Moves between sites, of the spectators too, are taken to be faster than the step.", "known_errors": ["Against 15 barriers of small molecules on Ru, Rh, Ir and NiAl, derived from measurements (three are those of functionals that match molecular beams, one of them RPBE), the mean absolute error was 0.41 eV (46% of the mean size) in rev-vdW-DF2, 0.50 (55%) in r²SCAN+rVV10, 0.35 (39%) in optB88-vdW and 0.16 (18%) in RPBE. On average rev-vdW-DF2 put the 7 from the gas 0.56 eV (77%) too low, the 5 splittings on the surface 0.29 eV (31%) too low and the 3 recombinations 0.28 eV (22%) too high. In rev-vdW-DF2, 29 differences between them of over 0.2 eV (0.87 on average) were 58% off, and 86% had the right sign. So rev-vdW-DF2 missed our pass mark (0.2 eV and 25%, with differences under 50% off and 85% right in sign). RPBE met it. Trends between faces are barely tested. No measured case had a halogen, a precursor or a large ligand, or was on Mo or a silicide.", "In all 26 whole reactions that were checked against tabulated enthalpies (of metal halides, carbonyls and RuO₄), all four methods put the way from the gaseous precursor to the film too far uphill, by a mean 1.6 to 1.9 eV a molecule (47% to 57% of the mean size). Their spread doesn't show this error, and how it's shared among the steps is unknown.", "That check is of clean faces. Among spectators only two values were checked, water's binding among O on Ru and CO's barrier to burning among O on Rh (with 0.44 of a layer, against the measured 0.5), and the mean absolute error was 0.18 eV (20% of the mean size) in rev-vdW-DF2, 0.33 (37%) in r²SCAN+rVV10, 0.18 (21%) in optB88-vdW and 0.27 (30%) in RPBE. These are too few for a pass.", "A lower arrangement may exist. A fragment that is no step's reactant has seldom had such a start.", "Of 161 random states and tops on covered faces, a search twice as long from another seed found one lower by over 0.1 eV for 29 (18%), by 1.12 eV at most, and only a higher one for 25. It found one for 1 of the 2 that had none.", "In 14 random cases with no spin in the narrower cells, VASP's r²SCAN+rVV10 gave the saddles' heights over their two ends within 0.008 eV of this program's on average (1.0% of their mean size), and 0.04 eV at worst."], "outcome": "The top is a saddle that was converged on DFT's forces, with a negative curvature along its mode. DFT relaxations from its two sides gave the structures before and after it. Those could stop at 0.05 eV/Å, so either may be a shelf and no true minimum.", "top_above_the_reactants_eV": {"covered": {"rev-vdW-DF2": 1.32, "r²SCAN+rVV10": 1.67, "optB88-vdW": 1.2, "RPBE": 0.28, "range": "1.39 eV, 124% of their mean size (0.47 eV without RPBE)"}, "clean": {"rev-vdW-DF2": 0.19, "r²SCAN+rVV10": 0.18, "optB88-vdW": 0.3, "RPBE": 0.37}}, "top_above_the_free_molecule_eV": {"covered": {"rev-vdW-DF2": 0.07, "r²SCAN+rVV10": -0.16, "optB88-vdW": 0.0, "RPBE": 1.74, "range": "1.90 eV, 386% of their mean size (0.23 eV without RPBE)", "signs": "differ"}, "clean": {"rev-vdW-DF2": -2.64, "r²SCAN+rVV10": -3.15, "optB88-vdW": -2.34, "RPBE": -0.04}}, "rise_of_the_top_from_the_clean_face_eV": {"rev-vdW-DF2": 2.71, "r²SCAN+rVV10": 2.99, "optB88-vdW": 2.34, "RPBE": 1.78, "range": "1.21 eV, 49% of their mean size (0.65 eV without RPBE)", "signs": "agree"}, "rates": {"about": "By transition-state theory, at kT/h over the highest in free energy of the top and the two sides, with no tunnelling, diffusion or count of equivalent paths. Where two fragments meet, a constant is per site, and is to be multiplied by both coverages. The adsorbate's atoms vibrate harmonically on a rigid slab, with imaginary modes and those under 50 cm⁻¹ raised to that, which understates the entropy of what is loosely bound. They leave out the layer's own vibrations and the entropy of its arrangements. The products apart have no energy here, so no rise to them is counted.", "°C": [200, 300, 400], "forward": {"rev-vdW-DF2_zero_point_change_to_the_top_eV": -0.2, "rev-vdW-DF2_prefactor_over_the_top_at_300_°C_per_s": "6.4e+14", "log10_rate_constant_per_s": {"rev-vdW-DF2": [2.8, 5.0, 6.6], "r²SCAN+rVV10": [-1.0, 1.9, 3.9], "optB88-vdW": [4.0, 6.0, 7.4], "RPBE": [13.0, 13.1, 13.1], "range": [14.0, 11.2, 9.2], "range_without_RPBE": [5.0, 4.1, 3.5]}}, "from_the_gas": {"about": "Of an ideal gas that is trapped at every collision, and then either leaves or takes this step, on 15 sites a nm². It assumes a free way to where the path begins, which may be a ready hole in the layer, so the real chance may be orders of magnitude lower.", "collisions_per_site_and_s_at_10_Pa": [5200.0, 4800.0, 4400.0], "log10_chance_per_collision_if_the_way_in_is_free": {"rev-vdW-DF2": [-4.7, -4.7, -4.6], "r²SCAN+rVV10": [-2.3, -2.7, -2.9], "optB88-vdW": [-3.9, -4.0, -4.1], "RPBE": [-23.3, -20.4, -18.3], "range": [21.0, 17.7, 15.4], "range_without_RPBE": [2.4, 2.0, 1.7]}}}, "in_rev-vdW-DF2": {"apart": {"Ru(CH3)Cp(CO)2*": "Ru to 3 Ru; C to 1 Ru; C to 3 Ru; O to 1 Ru", "H*": "H to 3 Ru"}, "along_the_path": {"before": {"eV_against_the_top_on_the_structures_mesh": -0.79, "parting_C10–H11_Å": 1.1, "bonded": "C to 1 Ru"}, "top": {"eV_against_the_top_on_the_structures_mesh": 0.0, "parting_C10–H11_Å": 1.73, "bonded": "C to 1 Ru; H to 2 Ru"}, "after": {"eV_against_the_top_on_the_structures_mesh": -0.11, "parting_C10–H11_Å": 2.23, "bonded": "C to 1 Ru; H to 3 Ru"}}, "at_the_top": {"bonds_to_the_slab_Å": {"C10–Ru(s)": [2.14], "H11–Ru(s)": [1.76, 2.01]}, "own_bonds_Å": {"Ru1–C2": 2.15, "Ru1–C6": 2.26, "Ru1–C8": 2.28, "C6–C8": 1.42, "Ru1–C10": 2.4, "C8–C10": 1.45, "Ru1–C12": 2.3, "C10–C12": 1.45, "Ru1–C14": 2.27, "C6–C14": 1.44, "C12–C14": 1.42, "Ru1–C16": 1.85, "C16–O17": 1.16, "Ru1–C18": 1.88, "C18–O19": 1.15}, "bader_charge_e": 0.04, "bader_charges_e": {"Ru1": 0.82, "C2": -0.17, "C6": -0.08, "C8": -0.09, "C10": -0.28, "C12": -0.09, "C14": -0.1, "C16": 0.96, "O17": -1.1, "C18": 0.94, "O19": -1.09}, "work_function_eV": {"the_layer_alone": 6.42, "with_it": 5.91}, "wavenumbers_cm-1": "815i 24 32 36 64 71 82 99 108 127 150 188 206 219 313 329 378 437 477 485 501 523 542 553 574 581 593 732 790 799 808 820 823 867 896 992 1041 1048 1104 1156 1180 1267 1302 1342 1381 1390 1391 1417 1972 2015 2946 3039 3046 3122 3142 3153 3185", "to_the_nearest_spectators_Å": ["H9–O(l) 2.25", "H5–O(l) 2.34", "H5–O(l) 2.63"], "structure_Å": "Ru1 0.00 0.00 4.11; C2 0.20 2.14 4.11; H3 1.27 2.39 4.12; H4 -0.29 2.63 4.96; H5 -0.25 2.50 3.18; C6 1.15 -1.95 4.21; H7 1.05 -2.63 5.05; C8 0.38 -1.97 3.02; H9 -0.43 -2.66 2.83; C10 0.89 -0.97 2.10; H11 -0.35 -0.24 1.14; C12 1.90 -0.25 2.84; H13 2.46 0.62 2.49; C14 2.10 -0.87 4.10; H15 2.85 -0.59 4.83; C16 -0.15 0.20 5.94; O17 -0.23 0.30 7.09; C18 -1.87 0.21 4.01; O19 -3.01 0.35 4.02; Ru(s) 0.74 -0.98 -0.03; Ru(s) -0.64 1.34 -0.06; O(l) -1.94 -2.61 1.17; O(l) 0.80 2.07 1.14; O(l) -1.98 2.12 1.22"}}, "notes": ["The two faces' tops are bound in unlike ways, so their difference includes a change of path.", "In RPBE the reactant lies above the free molecule at this structure, so barriers and rates from that state mean little there."], "doubts": ["The barrier to getting through the layer from the gas has no estimate here, and may be what limits this step.", "Some of these results are doubtful; see the notes after them."], "notes_on_the_results": {"doubts": ["On PET-MAD 16 of 112 starts of Ru(CH3)Cp(CO)2* on the clean face broke up, so it may split as it lands. Its state is only the lowest that stayed whole."]}, "run_times": ["a search for a fragment's layers with the learned potential PET-MAD (137 atoms): 3,325 s on 16 vCPUs (AMD EPYC).", "anneals by molecular dynamics, and relaxations with a learned potential, and not DFT (116 atoms): 103 s on one shared H100.", "relaxations with a learned potential, and not DFT (116 atoms): 1 s on one shared H100.", "rev-vdW-DF2 relaxation of a slab in our DFT code, 4 runs (116 atoms): 72 to 121 s each on 16 vCPUs (AMD EPYC).", "rev-vdW-DF2 single point on a slab in our DFT code, with a search for lower electronic states, 3 runs (116 atoms): 77 to 1,006 s each on 16 vCPUs (AMD EPYC).", "a search for a fragment's poses with the learned potential PET-MAD (119 atoms): 1,992 s on 16 vCPUs (Intel Xeon).", "a search for a step's saddles with the learned potential PET-MAD, 2 runs (119 to 135 atoms): 722 to 2,117 s each on 16 vCPUs (AMD EPYC).", "a search for a fragment's poses among spectators with the learned potential PET-MAD (135 atoms): 1,080 s on 16 vCPUs (AMD EPYC).", "rev-vdW-DF2 search for a saddle and its ends in our DFT code, with the learned potential PET-MAD choosing the steps (135 atoms): 2,129 s on 16 vCPUs (AMD EPYC).", "r²SCAN+rVV10 single point on a slab in our DFT code, with a search for lower electronic states, 2 runs (116 to 135 atoms): 572 to 642 s each on 16 vCPUs (AMD EPYC).", "optB88-vdW single point on a slab in our DFT code, with a search for lower electronic states, 2 runs (116 to 135 atoms): 109 to 233 s each on 16 vCPUs (AMD EPYC).", "RPBE single point on a slab in our DFT code, with a search for lower electronic states, 2 runs (116 to 135 atoms): 77 to 131 s each on 16 vCPUs (AMD EPYC).", "a run of our DFT code that needed more memory (135 atoms): 3,282 s on 16 vCPUs (Intel Xeon).", "rev-vdW-DF2 single point on a slab in our DFT code, with a search for lower electronic states (135 atoms): 486 s on 32 vCPUs (AMD EPYC).", "rev-vdW-DF2 force constants of an adsorbate by finite differences in our DFT code, 4 runs (135 atoms): 913 to 3,675 s each on 16 vCPUs (AMD EPYC, Intel Xeon)."]}